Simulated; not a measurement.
{"formula": "C5H3NO3S", "space_group": "Pna2_1", "property": "electric field gradients and quadrupole couplings", "method": {"name": "r²SCAN+rVV10", "program": "dft", "known_error": "In our tests on 74 crystals, 83 quadrupole couplings of various elements lay typically 10% from the measured ones, and within 25% four times in five, though small ones can be far off."}, "notes": ["The gradients are for atoms at rest. Vzz is the tensor's principal value of largest size. A coupling is the size of eQVzz/h, for the isotope's tabulated quadrupole moment Q (Stone, IAEA, INDC(NDS)-0833, 2021). A site's number counts its element's sites in the structure's order.", "Our tests had no ²H, and no ¹⁴N in a molecule. Where water or a CH₃, NH₃ or NH₄ group turns, a measured coupling is an average, and can be far smaller.", "The remaining notes are on the crystal's structure and ground state.", "In a crystal of molecules, the gap in r²SCAN+rVV10 was typically 35 to 45% narrower than by G₀W₀ in our tests."], "values": {"sites": {"C1": {"Vzz_1e21_V_per_m2": 5.12, "asymmetry": 0.34}, "C2": {"Vzz_1e21_V_per_m2": -2.56, "asymmetry": 0.11}, "C3": {"Vzz_1e21_V_per_m2": 2.42, "asymmetry": 0.34}, "C4": {"Vzz_1e21_V_per_m2": 3.09, "asymmetry": 0.28}, "C5": {"Vzz_1e21_V_per_m2": 3.11, "asymmetry": 0.44}, "H1": {"Vzz_1e21_V_per_m2": 2.38, "asymmetry": 0.04, "isotope": "2H", "quadrupole_coupling_size_MHz": 0.164, "highest_NQR_line_MHz": 0.125}, "H2": {"Vzz_1e21_V_per_m2": 2.78, "asymmetry": 0.04, "isotope": "2H", "quadrupole_coupling_size_MHz": 0.192, "highest_NQR_line_MHz": 0.146}, "H3": {"Vzz_1e21_V_per_m2": 2.78, "asymmetry": 0.06, "isotope": "2H", "quadrupole_coupling_size_MHz": 0.192, "highest_NQR_line_MHz": 0.147}, "O1": {"Vzz_1e21_V_per_m2": -18.0, "asymmetry": 0.3, "isotope": "17O", "quadrupole_coupling_size_MHz": 11.2, "highest_NQR_line_MHz": 3.29}, "O2": {"Vzz_1e21_V_per_m2": -21.8, "asymmetry": 0.72, "isotope": "17O", "quadrupole_coupling_size_MHz": 13.5, "highest_NQR_line_MHz": 3.73}, "O3": {"Vzz_1e21_V_per_m2": -21.7, "asymmetry": 0.75, "isotope": "17O", "quadrupole_coupling_size_MHz": 13.4, "highest_NQR_line_MHz": 3.69}, "N": {"Vzz_1e21_V_per_m2": -1.68, "asymmetry": 0.39, "Vzz_axis": "at 61° to its shortest bond (to O)", "isotope": "14N", "quadrupole_coupling_size_MHz": 0.829, "highest_NQR_line_MHz": 0.703}, "S": {"Vzz_1e21_V_per_m2": 16.2, "asymmetry": 0.51, "isotope": "33S", "quadrupole_coupling_size_MHz": 27.2, "highest_NQR_line_MHz": 14.2}}}, "structure": {"cell": {"a": 11.252, "b": 13.846, "c": 3.758}, "sites": [["C", "4a", 0.0349, 0.114, 0], ["C", "4a", 0.096, 0.2038, 0.08], ["C", "4a", 0.1591, 0.3698, 0.1177], ["C", "4a", 0.2044, 0.2133, 0.2512], ["C", "4a", 0.2415, 0.3095, 0.274], ["H", "4a", 0.0725, 0.0488, 0.1252], ["H", "4a", 0.1779, 0.8353, 0.8986], ["H", "4a", 0.2541, 0.152, 0.3513], ["O", "4a", 0.0518, 0.8903, 0.3046], ["O", "4a", 0.0983, 0.515, 0.8991], ["O", "4a", 0.2532, 0.511, 0.2449], ["N", "4a", 0.1706, 0.472, 0.0862], ["S", "4a", 0.0371, 0.3126, 0.946]], "relaxed_in": "r²SCAN+rVV10", "starting_structure": "a measured one from the Crystallography Open Database"}, "ground_state": {"method": "r²SCAN+rVV10", "program": "dft", "energy_above_hull_meV_per_atom": 523, "magnetic_order": "none"}, "notes_on_the_results": {"notes": ["By Löwdin's projections, N's p orbital along the axis of Vzz holds 1.12 electrons, and the two across it 1.07 each on average. These counts move charge from anions to cations, so they compare only between sites with like neighbours, and to about 0.03 electron. In our tests an imbalance of under 0.2 electron followed the gradient poorly."]}, "run_times": {"this_property": ["r²SCAN+rVV10 single point with electric field gradients (52 atoms, 84 k-points): 30 s on 16 vCPUs (AMD EPYC).", "r²SCAN+rVV10 single point (52 atoms, 84 k-points): 51 s on 16 vCPUs (Intel Xeon).", "Together these used 22 vCPU-minutes."]}}